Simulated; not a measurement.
{"material": "amorphous Zn₅₂Ga₂₈Sn₁₁Al₉ oxide", "family": "amorphous oxide semiconductors", "design": {"base": "Zn", "second": "Al", "second_percent": 9, "third": "Ga", "third_percent": 28, "fourth": "Sn", "fourth_percent": 11}, "nominal_atomic_percent": {"Al": 3.92, "Ga": 12.2, "O": 56.43, "Sn": 4.79, "Zn": 22.66}, "method": "The learned potential PET-MAD-S 1.6 cooled 6 melts of about 100 atoms (starting temperature 2800 to 3300 K) at 62 to 74 K/ps, with its pressure corrected to DFT's, to 45% of their starting temperature, and then to 300 K in a few ps. r²SCAN+rVV10 then relaxed each glass's atoms and volume at 0 K. Springs kept the hot anions from pairing. So fast a quench leaves more disorder than a real glass has, and the composition may really crystallise or unmix. VASP then calculated the cells in r²SCAN+rVV10 at one k-point, without spin. A cell counts as relaxed if no force is over 0.15 eV/Å. A learned potential proposes how the ions follow a strain or a field, and directions in which it slides are pinned. That can leave one cell's modulus a fifth too high. The moduli are Voigt's averages, an upper bound. Neighbours are counted within 1.32 times the cation's usual distance to its three nearest anions, and their means are over the cations. The mean bond length averages each kind of bond's median. The formation energy is from the elements' crystals and molecules, whose runs had their own cutoff and k-meshes, with no correction. The electrons' responses are plain r²SCAN's. ε∞ is from our DFT code, by perturbation theory on a 3×3×3 mesh, with the cells as VASP had relaxed them. The ions' part of κ is VASP's, with Born charges from a finite field at one k-point. The spectrum is VASP's, of independent electrons on a 3×3×3 mesh, with the empty bands raised by HSE06's shift. Tauc's line is fitted where α is 30,000 to 200,000 per cm, and no gap is given where it ends well below the cells' lowest transitions. The index is at 633 nm, from our DFT code's ε∞, with that spectrum's dispersion.", "check_against_measurements": {"summary": "Against measurements on dense films and bulk glasses of oxides and oxynitrides, this method's mean error, and its root-mean-square error in a change, were: density 1% low and 5% (45 cases); Young's modulus 18% low and 21% (29 cases); index 1% high and 3% (34 cases); dielectric constant κ 3% low and 37% (76 cases); Tauc gap 13% low and 23% (31 cases, and 1 with no value). Over amorphous materials of all sorts, they were 1% high and 2% for 50 bond lengths, and 1% high and 13% for 53 coordination numbers. No formation energy or thermal conductivity was compared. Those cases had ε∞ from VASP's finite field at one k-point, so the index and κ with our DFT code's ε∞ haven't been compared with measurements.", "properties": {"density": {"bar": "met", "least_change_taken_as_resolved": "12%"}, "Young's modulus": {"bar": "missed, with an error in a change of 21% (23% among films), against a bar of 11% and 64% for predicting no change", "least_change_taken_as_resolved": "26%"}, "refractive index": {"bar": "missed, with an error in a change of 4.1% among films, against a bar of 3.5% and 19% for predicting no change", "least_change_taken_as_resolved": "7%"}, "dielectric constant κ": {"bar": "missed, with an error in a change of 37% (45% among films), against a bar of 15% and 90% for predicting no change", "least_change_taken_as_resolved": "57%"}, "mean bond length": {"bar": "missed, with an error in a change of 2.7% among films, against a bar of 2% and 22% for predicting no change", "least_change_taken_as_resolved": "4%"}, "mean coordination number": {"bar": "missed, with an error in a change of 13% (15% among films), against a bar of 10% and 69% for predicting no change", "least_change_taken_as_resolved": "17%"}}}, "density_g_per_cm3": {"mean": 5.379, "standard_error": 0.063, "cells": 6}, "youngs_modulus_gpa": {"mean": 107.492, "standard_error": 3.42, "cells": 6}, "refractive_index": {"mean": 1.983, "standard_error": 0.016, "cells": 4}, "static_dielectric_constant": {"mean": 12.189, "standard_error": 0.5, "cells": 4}, "mean_coordination": {"mean": 4.517, "standard_error": 0.028, "cells": 6}, "mean_bond_length_angstrom": {"mean": 1.956, "standard_error": 0.003, "cells": 6}, "formation_energy_ev_per_atom": {"mean": -1.882, "standard_error": 0.007, "cells": 6}, "reuss_lower_bound_on_youngs_modulus_gpa": 101.771, "neighbours": {"Al": {"O": {"number": 4.304, "median_distance_angstrom": 1.783}}, "Ga": {"O": {"number": 4.479, "median_distance_angstrom": 1.882}}, "O": {"Al": {"number": 0.293, "median_distance_angstrom": 1.783}, "Ga": {"number": 0.967, "median_distance_angstrom": 1.882}, "Sn": {"number": 0.497, "median_distance_angstrom": 2.054}, "Zn": {"number": 1.731, "median_distance_angstrom": 1.998}}, "Sn": {"O": {"number": 5.793, "median_distance_angstrom": 2.054}}, "Zn": {"O": {"number": 4.301, "median_distance_angstrom": 1.998}}}, "notes_on_the_results": {"remarks": ["HSE06's highest filled and lowest empty levels at Γ, which may be a defect's, lie 2.98, 2.84, 2.81, 2.96 eV apart in the cells. It puts the six levels on each side of the gap 1.26 eV further apart, on average, than r²SCAN does.", "No Tauc gap is given, since the fitted line ends below the cells' lowest transitions.", "The cells' own indices are 1.959, 2.009, 2.014, 1.950, and those cells' mean density is 5.358 g/cm³."]}, "run_times": ["r²SCAN response to a field in our DFT code, 4 runs (96 to 101 atoms): 25 to 32 s each on one H100."]}